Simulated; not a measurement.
{"formula": "Ba5GaAl5", "space_group": "P-6m2", "property": "plasma frequency and Fermi velocity", "method": {"name": "r²SCAN", "program": "The DFT code and BoltzTraP2 26.3.1", "known_error": "In our tests on 28 metals, its plasma frequencies missed the measured ones by 13% in the median and were mostly too high, most of all in the magnets Fe and FeSn, at 1.7 and 2.6 times the measured."}, "notes": ["BoltzTraP2 interpolated the bands from 364 irreducible k-points. The sums over the Fermi surface are at 300 K, without spin–orbit coupling. The plasma frequency is Drude's, unscreened. All electrons are taken to have one mean free path λ, which isn't calculated. Correlations that make electrons heavier are left out.", "These are the figures of the magnetic order that is given, and can change much with that order.", "The remaining notes are on the crystal's structure and ground state.", "r²SCAN can give a metal moments that are too large, or that the real one lacks, and can choose the wrong order."], "caution": "The crystal's structure or ground state is in some doubt; see the notes after the results.", "structure": {"cell": {"a": 6.019, "c": 11.312}, "sites": [["Ba", "1a", 0, 0, 0], ["Ba", "2h", "1/3", "2/3", 0.3283], ["Ba", "2i", "2/3", "1/3", 0.2056], ["Ga", "1c", "1/3", "2/3", 0], ["Al", "2g", 0, 0, 0.324], ["Al", "3k", 0.8236, 0.1764, 0.5]], "relaxed_in": "r²SCAN", "starting_structure": "a calculated one from the Alexandria database"}, "values": {"plasma_frequency_eV": 2.19, "rms_fermi_velocity_1e5_m_per_s": 3.66, "resistivity_times_mean_free_path_1e-16_ohm_m2": 41.5, "lowest_plasma_frequency_eV": 2.08, "highest_plasma_frequency_eV": 2.24, "resistivity_times_mean_free_path_along_best_axis_1e-16_ohm_m2": 40.3, "resistivity_times_mean_free_path_along_worst_axis_1e-16_ohm_m2": 43.9, "spin_polarisation_of_current_percent": 1}, "ground_state": {"method": "r²SCAN", "program": "dft", "energy_above_hull_meV_per_atom": 17, "magnetic_order": "ferromagnetic", "kind_of_order_is_decided_in_this_method": false}, "notes_on_the_results": {"notes": ["The plasma frequency is 2.24 eV in the ab plane and 2.08 along c, with a root mean square of 2.19.", "The resistivity times λ is 40.3 × 10⁻¹⁶ Ω m² in the ab plane and 43.9 along c, with a harmonic mean of 41.5.", "The mean plasma frequency is 1.55 eV for the majority spin and 1.54 eV for the minority spin, which add in squares. In these sums the two spins have 0.19 and 0.25 states per eV and atom, with root-mean-square velocities of 3.98 and 3.41 × 10⁵ m/s. With one relaxation time, the current's spin polarisation is 1%, in favour of the majority spin.", "The remaining notes are on the crystal's structure and ground state.", "The magnetic order is undecided, since the lowest states are too close to rank with confidence."]}, "run_times": {"this_property": ["r²SCAN single point with band energies, 7 runs (11 atoms, 384 k-points, spin-polarised): from 30 s (bands at 30 k-points) to 71 s (bands at 320 k-points) on 16 vCPUs (AMD EPYC), summing to 6.7 min.", "BoltzTraP2, band interpolation and Boltzmann transport, 4 runs (11 atoms): from 3 s (12 bands, 64 irreducible k-points) to 5 s (13 bands, 364 irreducible k-points) on 4 vCPUs, summing to 16 s.", "Together these used 1.8 vCPU-hours."]}}